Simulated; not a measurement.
{"formula": "C19H15NO4", "space_group": "P-1", "property": "effective masses", "method": {"name": "r²SCAN+rVV10 without spin–orbit coupling or phonons, as the bare bands' conductivity masses, averaged over each edge's carriers at 300 K", "program": "The DFT code and BoltzTraP2 26.3.1"}, "notes": ["A carrier's mass is the harmonic mean over directions.", "The distance to the next band is the least at one k-point, among the states within 0.1 eV of the edge.", "A density-of-states mass gives the effective density of states at 300 K, and can lie under the conductivity mass where a band isn't parabolic.", "Values are capped at 50 mₑ. A heavier mass is only rough, and the interpolation's noise can make it far too light.", "Coordinates of k are in the reciprocal axes of the conventional cell.", "The remaining notes are on the crystal's structure and ground state.", "In a crystal of molecules, the gap in r²SCAN+rVV10 was typically 35 to 45% narrower than by G₀W₀ in our tests."], "structure": {"cell": {"a": 6.584, "b": 7.966, "c": 13.502, "alpha": 90.63, "beta": 94.99, "gamma": 97.36}, "sites": [["C", "2i", 0.0099, 0.0729, 0.2927], ["C", "2i", 0.0829, 0.0744, 0.7741], ["C", "2i", 0.1263, 0.6111, 0.0946], ["C", "2i", 0.1917, 0.5263, 0.1779], ["C", "2i", 0.2154, 0.1611, 0.2692], ["C", "2i", 0.2444, 0.6725, 0.4847], ["C", "2i", 0.2522, 0.7899, 0.9452], ["C", "2i", 0.2727, 0.6892, 0.0367], ["C", "2i", 0.2969, 0.3146, 0.3369], ["C", "2i", 0.3158, 0.7624, 0.4046], ["C", "2i", 0.3395, 0.1812, 0.5117], ["C", "2i", 0.3533, 0.5614, 0.6572], ["C", "2i", 0.3848, 0.6553, 0.5657], ["C", "2i", 0.4031, 0.2225, 0.0099], ["C", "2i", 0.4017, 0.5146, 0.2041], ["C", "2i", 0.4109, 0.2733, 0.4324], ["C", "2i", 0.451, 0.4059, 0.8548], ["C", "2i", 0.4791, 0.1651, 0.5934], ["C", "2i", 0.4792, 0.6813, 0.0631], ["H", "2i", 0.0351, 0.3806, 0.9243], ["H", "2i", 0.0067, 0.9068, 0.1635], ["H", "2i", 0.0998, 0.1896, 0.7305], ["H", "2i", 0.0769, 0.4722, 0.2252], ["H", "2i", 0.0847, 0.6186, 0.4839], ["H", "2i", 0.1695, 0.3836, 0.3527], ["H", "2i", 0.1716, 0.7167, 0.8812], ["H", "2i", 0.1792, 0.9034, 0.9558], ["H", "2i", 0.1811, 0.1239, 0.511], ["H", "2i", 0.2382, 0.0537, 0.8022], ["H", "2i", 0.1988, 0.1974, 0.191], ["H", "2i", 0.2112, 0.775, 0.3394], ["H", "2i", 0.2897, 0.4106, 0.8351], ["H", "2i", 0.326, 0.0691, 0.2709], ["H", "2i", 0.4255, 0.0936, 0.656], ["O", "2i", 0.0795, 0.8803, 0.639], ["O", "2i", 0.1936, 0.4838, 0.6823], ["O", "2i", 0.2192, 0.1947, 0.0156], ["O", "2i", 0.462, 0.8407, 0.9226], ["N", "2i", 0.4547, 0.4253, 0.2889]], "relaxed_in": "r²SCAN+rVV10", "starting_structure": "a measured one from the Crystallography Open Database"}, "values": {"electron_mass_mₑ": 4.1, "electron_masses_by_direction_mₑ": {"at 8° from [110]": 1.9, "at 19° from [1−10]": 5.2, "normal to the ab plane": "over 50"}, "electron_density_of_states_mass_mₑ": 4.2, "effective_density_of_conduction_states_at_300_K_per_cm3": 2.2e+20, "conduction_bottom_at": "zone-boundary point k = (0.5, 0, 0)", "distance_to_the_next_conduction_band_eV": 0.3, "hole_mass_mₑ": 10, "hole_masses_by_direction_mₑ": {"at 11° from [110]": 4.6, "along [1−10]": 17, "at 2° from the normal to the ab plane": 49}, "hole_density_of_states_mass_mₑ": 6.5, "effective_density_of_valence_states_at_300_K_per_cm3": 4.1e+20, "valence_top_at": "zone-boundary point k = (0.5, 0, 0)", "distance_to_the_next_valence_band_eV": 0.01}, "ground_state": {"method": "r²SCAN+rVV10", "program": "dft", "energy_above_hull_meV_per_atom": 194, "magnetic_order": "none"}, "notes_on_the_results": {"notes": ["Electrons, whose edge lies at the zone-boundary point k = (0.5, 0, 0): 1.92 mₑ at 8° from [110], 5.20 at 19° from [1−10] and 64 normal to the ab plane, with a harmonic mean of 4.12. Their density-of-states mass, with all bands and valleys, is 4.20 mₑ. At the edge's own wavevector, the next band lies 0.52 eV higher. Among the states within 0.1 eV of the edge, that vertical distance falls to about 0.30 eV.", "The remaining notes are on the crystal's structure and ground state.", "Its volume ends 6% smaller than in the measured structure from which it began. The calculation leaves out thermal and zero-point expansion."], "on_the_method": {"known_error": "We have no test on crystals of molecules or on bands as narrow as its electrons' and holes', whose masses depend strongly on the functional, and whose real carriers often hop as small polarons."}}, "run_times": {"this_property": ["r²SCAN+rVV10 single point with band energies, 4 runs (78 atoms, 18 k-points): from 21 s (bands at 42 k-points) to 72 s (bands at 320 k-points) on 16 vCPUs (AMD EPYC), summing to 3.5 min.", "BoltzTraP2, band interpolation and Boltzmann transport (78 atoms, 7 bands, 288 irreducible k-points): 2 s on 4 vCPUs (Intel Xeon).", "Together these used 56 vCPU-minutes."]}}